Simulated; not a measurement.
{"formula": "BaCuAsF", "space_group": "P4/nmm", "property": "orbital make-up of the electronic states", "method": {"name": "r²SCAN, with Löwdin's projections of the states", "program": "our DFT code", "known_error": "In our tests on 61 crystals, our DFT code and VASP agreed within 0.05 eV on a centre and 1 point on a share nine times in ten, but another choice of orbitals often changes a share by 10 to 60% of itself, and typically moves a centre by 0.1 eV, or by 0.3 for an early metal's d and 0.7 for a metal's p."}, "notes": ["Our DFT code projects the states on free atoms' orbitals, made orthogonal by Löwdin's method, and our own script averages over energy, so counts and shares are approximate.", "A shell's centre is the mean energy of the middle 80% of its filled states, over all its element's atoms, and its marks are the means around their 10% and 90% points. Its count includes its share of the bonds, so a formally empty shell has one too.", "What a shell has below the lowest energy that is counted, as in the 2s bands of N, O and F, is left out, so its count can be short.", "Energies are from the Fermi level, and states are counted down to −12 eV, or −17 for Ba 5p and As 4s. A shell may have gaps between its marks, so its centre is a mean and needn't be a level. Weight in a distant band can pull a mark far out, and the centre too.", "Densities of states are of both spins, and are converged to about 5%, except beside narrow peaks and in dips. Those at the Fermi level are averaged over about 0.1 eV, so beside a steep edge they take in its tail.", "The rest of the states lies in shells that aren't named, such as most elements' outer s, or in no orbital, as between the atoms. Most metals' empty p shells aren't projected on, so their neighbours' counts and shares take in part of that weight.", "The empty d shell of Ba is projected on for the shares, and not for the counts.", "The d shell of Ba is wide enough to take in part of the neighbours' states, so its weight at the Fermi level can be too high.", "These states are calculated without spin–orbit coupling, which would split Ba 5p."], "structure": {"origin_choice": 2, "cell": {"a": 4.256, "c": 9.018}, "sites": [["Ba", "2c", 0.25, 0.25, 0.3273], ["Cu", "2a", 0.75, 0.25, 0], ["As", "2c", 0.25, 0.25, 0.8659], ["F", "2b", 0.75, 0.25, 0.5]], "relaxed_in": "r²SCAN", "starting_structure": "a calculated one, made by putting other elements into a structure from the Materials Project or the Crystallography Open Database and relaxing it with the learned potential PET-OMat"}, "values": {"filled_shells": {"Ba 5p": {"electrons_per_atom": 6.0, "centre_eV": -13.11, "lower_mark_eV": -13.4, "upper_mark_eV": -11.8}, "Cu 3d": {"electrons_per_atom": 9.7, "centre_eV": -3.1, "lower_mark_eV": -4.1, "upper_mark_eV": -1.8}, "As 4s": {"electrons_per_atom": 1.8, "centre_eV": -10.89, "lower_mark_eV": -12.1, "upper_mark_eV": -6.9}, "As 4p": {"electrons_per_atom": 4.3, "centre_eV": -2.69, "lower_mark_eV": -4.9, "upper_mark_eV": -0.4}, "F 2p": {"electrons_per_atom": 5.7, "centre_eV": -5.63, "lower_mark_eV": -6.0, "upper_mark_eV": -5.2}}, "states_at_the_fermi_level_per_eV_per_atom": 0.34, "mean_states_per_eV_per_atom_in_ranges_from_the_fermi_level": {"−1.5 to 0 eV": 0.37, "−0.3 to 0 eV": 0.39, "0 to 0.3 eV": 0.32, "0 to 1.5 eV": 0.17}, "shares_at_the_fermi_level_percent": {"As 4p": 61, "Cu 3d": 22, "Ba 5d": 10, "As 4s": 1, "F 2p": 1, "the rest": 5}, "states_at_the_fermi_level_per_eV_per_atom_of_its_element": {"Ba 5d": 0.13, "Cu 3d": 0.3, "As 4s": 0.013, "As 4p": 0.84, "F 2p": 0.01}}, "ground_state": {"method": "r²SCAN", "program": "our DFT code", "energy_above_hull_meV_per_atom": 11, "magnetic_order": "none"}, "notes_on_the_results": {"notes": ["Within 1.5 eV of the Fermi level the density of states, per eV and atom and averaged over about 0.1 eV, is highest (0.54) at −0.40 eV. Unaveraged, it is under 0.002, as in a gap or a very light band, from about +0.94 to +1.44 eV."]}, "run_times": {"this_property": ["Our DFT code, r²SCAN single point with density of states, 2 runs (8 atoms, 256 k-points, 2,048-point k-mesh for the density of states): 15 to 17 s each on 16 vCPUs (AMD EPYC).", "Of these, the runs added for the analysis of the shells (methods run: r²SCAN) used 4.0 vCPU-minutes.", "Of these, the runs added for the analysis of the Fermi level (methods run: r²SCAN) used 4.5 vCPU-minutes.", "A calculation may also rest on runs that weren't added for it."]}}